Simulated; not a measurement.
{"formula": "Ba2CoReO6", "space_group": "Fm-3m", "property": "Bader charges", "method": {"name": "r²SCAN+U (U = 2.3 eV on Co), with Bader's analysis of the density", "program": "our DFT code", "known_error": "In our tests on over 100 crystals, our DFT code's and VASP's mean charges of an element differed by 0.01 e in the median, and by about 0.3 e at most, in perchlorates, where our DFT code's match a calculation with all the electrons."}, "notes": ["A Bader charge is not an oxidation state: in a salt it's usually smaller, and in an alloy it also counts how the atoms share the space.", "Our own script averages the atoms' charges, and gives any maximum of the density on a bond between two like atoms of a non-metal or metalloid to those atoms.", "The values leave out spin–orbit coupling.", "The remaining notes are on the crystal's structure and ground state.", "The magnetic orders were compared without spin–orbit coupling, which is strong on Re, and can change which is lowest.", "r²SCAN+U can choose the wrong magnetic order, or give one to a crystal that really has none."], "caution": "The crystal's structure or ground state is in some doubt; see the notes after the results.", "structure": {"cell": {"a": 8.095}, "sites": [["Ba", "8c", 0.25, 0.25, 0.25], ["Co", "4a", 0, 0, 0], ["Re", "4b", 0.5, 0.5, 0.5], ["O", "24e", 0.2625, 0, 0]], "relaxed_in": "r²SCAN+U (U = 2.3 eV on Co)", "starting_structure": "a calculated one from the Materials Project"}, "values": {"mean_charges_e": {"Ba": 1.6, "Co": 1.42, "Re": 2.79, "O": -1.24}, "mean_basin_volumes_Å3": {"Ba": 20.9, "Co": 9.1, "Re": 9.1, "O": 12.1}}, "ground_state": {"method": "r²SCAN+U", "program": "our DFT code", "energy_above_hull_meV_per_atom": 12, "magnetic_order": "ferrimagnetic"}, "notes_on_the_results": {"notes": ["The remaining notes are on the crystal's structure and ground state.", "The lowest calculated mixture of competing phases rests on the fitted energy of Co, with which that metal's compounds are usually off by 0.1 eV for each of its atoms, and seldom by over 0.3. Alloys and other metal-rich compounds of Co are left out in r²SCAN+U, and one of them might lower the mixture.", "The crystal has moments on Re, which has no U, and in our tests on such compounds so narrow a gap in r²SCAN+U was typically a seventh of HSE06's."]}, "run_times": {"this_property": ["Our DFT code, r²SCAN+U single point with Bader charges (10 atoms, 8×8×8 k-mesh, spin-polarised): 67 s on 4 vCPUs (AMD EPYC)."]}}